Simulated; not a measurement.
{"film": "amorphous InGaZnO₄ of low density (5.53 g/cm³)", "defect": "an oxygen vacancy", "method": "Plane-wave PAW DFT in VASP 6.6.1, with the potentials In_d, Ga_d_GW, Zn, O and H, at 450 eV, in a periodic amorphous cell of about 72 metal atoms, made self-consistent at the one k-point (¼, ¼, ¼). Each run begins with a rough one in PBEsol, which in a charged cell gives a BRMIX warning, as it starts from neutral atoms. Every run is a single point at a structure that r²SCAN relaxed in our DFT code, in a cell that a learned potential had quenched. A defect's structure is a minimum from a search about one site. It needn't be the lowest there, nor its charge the stable one. The cell has one defect for about 100 O, and a uniform background cancels any charge. Its O are matched to the perfect film's by the least movement, which also names any vacant site, and a distance from the defect is from the nearest of that site and its H. r²SCAN and LAK are meta-GGAs, and HSE06 is a screened hybrid. A quadrupole coupling, as NMR sees it, is C_Q = eQV_zz/h, where V_zz is the largest principal value in size of the electric field gradient at the nucleus, with the atoms at rest and no spin. η is that tensor's asymmetry, from 0 to 1, and near 1 the sign of C_Q means little. Q is 2.85783 for ²H, −25.58 for ¹⁷O, 772 for ¹¹⁵In, 107 for ⁷¹Ga and 122 for ⁶⁷Zn, in mb (Pyykkö, Mol. Phys. 116, 1328, 2018), the last good to 8%. The cores are frozen, so their polarisation is left out. The atoms described are any H, any hydroxyl's O, the nearest metal to any H on metal and, where electrons are trapped, the nearby metal or pair of metals whose spheres gain most s electrons in r²SCAN. Beside an H, those must also match the metals that hold the electrons in our DFT code. If that leaves no O or no metal, the most changed one is added, which is that within 4 Å whose 1s level the defect moves most, up or down. In, Ga and Zn count as bonded to O within 2.65, 2.35 and 2.5 Å, and to H within 2.45, 2.2 and 2.25, and H to O within 1.3.", "film's_making": "The film is modelled by 8 cubic, periodic and stoichiometric cells of 168 atoms, with no surface and no hydrogen of their own. A learned potential cooled each from a melt, at 10 K/ps from 1,900 to 700 K, in a swollen box that it then released, which left it less dense, with wider voids. r²SCAN relaxed the cells to zero pressure, though a cube keeps a shear stress of about 1 GPa, and aged them: it put a vacancy (neutral, and +2) or a proton at each O, or a hydride beside each metal atom, relaxed, undid that and relaxed again, and kept any form that was over 0.04 eV lower with no O–O or metal–metal bond. A wider search can still find lower ones. A sputtered or ALD film isn't made so, and its structure may differ.", "known_errors": "Against PySCF's r²SCAN with all electrons in 11 small molecules, the gradients at In, Ga and Zn were on average 10 to 12% too small with the usual potentials, and 2 to 4% with semicore ones, which free the next s and p shells. With either they were about 4% too small at O, and 3% too large at H. In four cells of amorphous InGaZnO₄, semicore potentials raised In's by 10%, Ga's by 9% and Zn's by 4%. No value here is corrected for that. In five defects' cells with the usual potentials, a cutoff of 600 eV or four k-points moved an element's in r²SCAN by under 1% on average. No larger cell was tried, and no second code has repeated a film.", "lab_check": "Against seven measured couplings of Zn, Ga and O in crystalline oxides and hydroxides, r²SCAN's median miss was 20%, which misses our bar of 15%, LAK's 20% and HSE06's 18%. r²SCAN's were 20 to 26% too small at three Ga, 43% at the one Zn, and up to 17% too large at three O. With semicore potentials, which we tried afterwards, its median miss was 18%. We found none at In or H, or in a film.", "series": "Quadrupole couplings: oxygen vacancies in amorphous InGaZnO₄ of low density (5.53 g/cm³)", "cell": {"name": "cell 7, site 147", "atoms_with_no_defect": "In24 Ga24 Zn24 O96", "side_Å": 13.14, "film's_density_g/cm³": 5.53}, "charge": "+2", "metals_about_the_vacant_site_in_the_perfect_film": "GaZn2", "atoms_within_4_Å_of_the_defect_or_described_below,_by_their_numbers_in_this_cell,_xyz_in_Å": "the vacant site: 0.00 0.00 0.00; O 125: -2.09 0.70 -0.46; Zn 68: -1.55 -0.88 -1.39; Ga 24: -1.56 1.21 1.23; O 121: 0.03 1.86 1.74; O 94: 1.92 1.77 -0.53; Ga 39: 0.88 2.87 0.45; O 114: 0.36 -1.82 2.43; O 100: -2.08 -0.11 2.34; Zn 64: 3.10 0.56 0.30; O 112: -0.38 -3.34 0.12; O 159: 3.19 -1.22 -0.53; O 123: -0.94 -2.14 -2.63; O 79: -0.50 3.46 -0.58; O 89: 0.70 0.14 -3.58; O 72: -3.22 -1.70 -0.66; Ga 27: 1.76 -0.93 3.18; O 118: 3.16 -0.42 2.06; Ga 44: 0.77 -3.43 1.51", "about_this_form": ["The film doesn't go back once this defect is undone, so its changes include a lasting rearrangement."], "nuclei": [{"nucleus": "¹⁷O of atom 112", "is": "the most changed O within 4 Å", "neighbours_(and_how_many_O_each_metal_has)": "Ga at 1.81 Å (4 O), In at 2.11 Å (6 O), In at 2.34 Å (5 O)", "from_the_defect_Å": 3.36, "in_the_perfect_film": "Ga at 1.83 Å (4 O), In at 2.14 Å (6 O), Zn at 2.15 Å (4 O), In at 2.59 Å (5 O)", "moved_from_there_Å": 0.27, "in_the_perfect_film_in_r²SCAN": {"C_Q_MHz": -4.02, "η": 0.93}, "C_Q_MHz": {"r²SCAN": 4.89, "LAK": 4.45, "HSE06": 5.14}, "η": {"r²SCAN": 0.68, "LAK": 0.69, "HSE06": 0.68}}, {"nucleus": "⁶⁷Zn of atom 68", "is": "the most changed metal within 4 Å", "neighbours": "O at 1.88, 1.91 and 2.00 Å; nearest metal Zn at 3.10 Å", "from_the_defect_Å": 2.26, "in_the_perfect_film": "O at 1.87, 1.92, 2.09 and 2.15 Å; nearest metal In at 3.03 Å", "moved_from_there_Å": 0.98, "in_the_perfect_film_in_r²SCAN": {"C_Q_MHz": -31.5, "η": 0.34}, "C_Q_MHz": {"r²SCAN": 44.4, "LAK": 44.8, "HSE06": 45.4}, "η": {"r²SCAN": 0.78, "LAK": 0.76, "HSE06": 0.85}}], "other_atoms_within_4_Å": {"columns": "the atom (and its neighbours), its distance from the defect in Å, C_Q in MHz in the perfect film in r²SCAN, the same here in r²SCAN, LAK and HSE06, and η here in r²SCAN", "rows": ["O 125 (InGaZn, was InGa2) 2.25 5.99 5.44 5.21 5.59 0.27", "Ga 24 (4 O) 2.33 16.9 29.5 29.6 30.6 0.51", "O 121 (Ga2Zn) 2.55 4.07 4.46 -4.10 4.67 0.97", "O 94 (GaZn2, was InGaZn2) 2.67 2.87 4.99 4.65 5.18 0.35", "Ga 39 (4 O) 3.04 15.0 -12.3 -12.3 -13.0 0.82", "O 114 (InGa2) 3.06 5.48 5.32 4.93 5.52 0.38", "O 100 (InGa2) 3.13 4.80 5.01 4.67 5.24 0.61", "Zn 64 (4 O) 3.16 19.1 33.9 34.6 34.3 0.60", "O 159 (GaZn2) 3.45 5.07 -5.36 -4.93 -5.57 0.91", "O 123 (In3Zn) 3.52 -2.65 -3.33 -3.27 -3.33 0.52", "O 79 (InGa2) 3.54 5.37 5.05 4.66 5.27 0.14", "O 89 (InGaZn) 3.65 3.98 3.83 3.50 4.02 0.12", "O 72 (In2Zn2) 3.70 -2.17 -2.74 -2.56 -2.92 0.27", "Ga 27 (4 O) 3.75 12.2 -12.7 -12.7 -13.3 0.77", "O 118 (InGaZn2) 3.79 1.13 2.22 1.95 2.41 0.50", "Ga 44 (4 O) 3.82 -18.3 -20.5 -20.5 -21.4 0.43"]}, "run_times": ["r²SCAN ground state, with core levels and field gradients, in VASP, 2 runs (167 to 168 atoms): 681 to 1,189 s each on 16 vCPUs (Intel Xeon).", "LAK ground state, with core levels and field gradients, in VASP (167 atoms): 863 s on 16 vCPUs (AMD EPYC).", "HSE06 ground state, with core levels and field gradients, in VASP (167 atoms): 3,118 s on 16 vCPUs (Intel Xeon)."]}